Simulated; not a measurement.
{"formula": "Ti3Sn7O20", "space_group": "Cmmm", "property": "point defect", "of": {"defect": "Al on Sn's site", "site": ["Sn", "2c", 0.5, 0, 0.5]}, "method": {"name": "r²SCAN supercell at one k-point, searched from several starting structures in PBEsol, relaxed in VASP, given its energies by single points in our DFT code, corrected for its size, and set against HSE06's band edges", "program": "VASP 6.6.1 for the supercells' structures, with our DFT code for their energies, our DFT code for the band edges and the permittivity, and pydefect 0.10.1 for the correction", "known_error": "Twenty-four acceptors' levels were 0.26 eV from measured ones on average, and mostly too deep, and localised holes were up to 0.8 eV too deep; formation energies were 0.5 eV off for Schottky and Frenkel pairs, nearly all in halides, and a like calculation of neutral oxygen vacancies was 0.8 eV off. All those tests but the oxygen vacancies' had VASP's energies for the supercells, and not our DFT code's. The cells weren't relaxed again in our DFT code, which would usually change the energies only slightly. A capture's relaxation and emission peak are more sensitive to that."}, "notes": ["Only the nearest neighbours are listed, so longer bonds may be left out. In such a compound of Ti, HSE06's gap may be too wide as well as too narrow, and the levels' depths err with it. The edges' error also passes into the formation energies of charged states, and of those with a shallow or localised carrier.", "The remaining notes are on the crystal's structure and ground state.", "The gap in r²SCAN is typically 20 to 30% too narrow, by our tests."], "caution": "Some of these results are doubtful; see the notes after them.", "structure": {"cell": {"a": 6.657, "b": 6.662, "c": 15.678}, "sites": [["Ti", "2a", 0, 0, 0], ["Ti", "4l", 0, 0.5, 0.2995], ["Sn", "2c", 0.5, 0, 0.5], ["Sn", "4k", 0, 0, 0.1993], ["Sn", "4k", 0, 0, 0.3975], ["Sn", "4l", 0, 0.5, 0.0995], ["O", "4h", 0.1942, 0, 0.5], ["O", "4i", 0, 0.2972, 0], ["O", "8n", 0, 0.3088, 0.2032], ["O", "8n", 0, 0.3092, 0.3955], ["O", "8o", 0.1912, 0, 0.0959], ["O", "8o", 0.2029, 0, 0.2987]], "relaxed_in": "r²SCAN", "starting_structure": "a calculated one from the Materials Project"}, "values": {"host_band_gap_eV": 3.7, "stable_charges": [0, -1], "further_charges_may_be_stable": true, "transition_levels": [{"charges": "0/-1", "above_valence_band_eV": 0.59, "below_conduction_band_eV": 3.12, "kind": "hole localised at the defect"}], "formation_energy_with_fermi_level_at_valence_band_top_eV": {"0": 2.08, "-1": 2.67}, "formation_energy_with_fermi_level_in_mid_gap_eV": 0.81, "growth_for_these_energies": {"favours_the_defect": "most", "chemical_potentials_from_elements_at_0_K_eV": {"Al": -6.62, "Sn": -3.41}, "in_equilibrium_with": ["the phases into which the crystal would decompose, in its place", "O₂ gas at 1000 K and 1 bar", "solid SnO₂ from the Materials Project", "solid Al₂O₃ from the Materials Project"]}, "unpaired_electrons": {"0": 1, "-1": 0}, "capture_of_a_carrier": {"charge_before": 0, "captures": "electron", "zero_phonon_line_eV": 3.12, "relaxation_energy_eV": 1.17, "mean_phonon_energy_meV": 58, "huang_rhys_factor": 20.2, "classical_barrier_to_nonradiative_capture_eV": 0.81, "emission_peak_if_radiative_eV": 1.95, "emission_width_at_300_K_eV": 0.68}}, "ground_state": {"method": "r²SCAN", "program": "our DFT code", "energy_above_hull_meV_per_atom": 30, "magnetic_order": "none"}, "notes_on_the_results": {"notes": ["Charges from +1 to −1 were calculated, in a supercell of 120 atoms whose images lie 9.4 Å apart. There, at one mean-value k-point, away from Γ, VASP relaxed ten defect structures with PBEsol, and then, with r²SCAN, the best at each charge that the defect held. A relaxation stops, often at its first step in the second functional, once it is predicted to gain under 4 meV more in the first or 8 meV in the second, and that gain is counted. One that runs out of steps may have up to 50 meV left. The size correction (after Kumagai and Oba) uses a static permittivity of 20 to 23 by axis. Of three sites it is on the one that is lowest at a charge of −1, by 0.07 and 0.09 eV in PBEsol. Its other charges were started only there, and on another site its levels may differ. Of the four sites that Sn has, only three were calculated.", "Aligned by the mean electrostatic potential, HSE06's valence-band top lies 0.82 eV below r²SCAN's, and its conduction-band bottom 0.52 eV above r²SCAN's, whose gap is 2.37 eV with the supercell's settings. These values leave out spin–orbit coupling, which hardly changes the ground state's gap. Unless it is said below, a deep level stays put while those edges move, so its depth changes by that edge's shift.", "The formation energies and levels are from single points in our DFT code with r²SCAN, at the same k-point, on the structures that VASP relaxed: the perfect cell's and the defect's at a charge of −1, and also as the trapped hole distorts it. The elements' energies are our DFT code's too, as the chemical potentials are. The structures, the spins, the orbitals that decide which states count and the relaxation that follows a capture are VASP's. So are r²SCAN's own gap and band edges above, and the energy by which the perfect crystal traps a carrier, which therefore compares only roughly with the energies here.", "At the level (0/−1) the hole is localised on a single O (one with 1 Al, 1 Sn and 1 Ti neighbours). Its energy is taken from the orbital that it empties, in the distorted cell with that orbital filled, since r²SCAN would spread it out, and moves with the valence-band top from r²SCAN to HSE06. It isn't known whether the defect can turn positive, since no starting structure put a second hole into the first one's distortion.", "At a charge of −1, it has 6 O at 1.93 to 1.97 Å, where Sn had 6 O at 2.04 to 2.07 Å. At a charge of 0 the defect has the localised hole. 77% of its orbital is on one O. The O's bond to Ti, of 1.93 Å, lengthens by 0.31 Å, its bond to Al, of 1.96 Å, lengthens by 0.02 Å, and its bond to Sn, of 2.06 Å, lengthens by 0.06 Å.", "These energies put the crystal 30 meV per atom above its competing phases of other formulas, which is within the functional's error, so it is taken as level with them, which narrows the chemical potentials' range or fixes them.", "At a charge of 0 the defect can capture an electron from the conduction-band bottom, which frees 3.12 eV. The atoms then move, by 2.3 amu^½ Å in mass-weighted distance, and give 1.17 eV to phonons, so the emission peaks at 1.95 eV. Of that relaxation, 0.28 eV is the correction for the cell's size, mostly for the ions' polarisation beyond it. The motion and its forces are only those within the cell. By the forces that set off that motion, the phonons' mean energy is 58 meV, and so the Huang–Rhys factor is 20. That makes the band 0.61 eV wide at half its height in the cold, and 0.68 eV at 300 K. The two states' parabolas cross 0.81 eV up, which is the classical barrier to capture without light. Any error in HSE06's gap passes into these energies. Stiff modes rule the phonons' mean energy, so the Huang–Rhys factor is a lower bound. The electron is taken from its band's edge, though by this method it first traps itself in this crystal, by 0.29 eV, which would lower the zero-phonon line by as much. In our tests in GaN, this method's emission peaks were 0.15 to 0.9 eV too low.", "By this method a hole also traps itself in the perfect crystal, by 0.29 eV, so no more than the rest of its depth binds it to the defect.", "O₂ is taken as no richer than at 1000 K and 1 bar, and all else is at 0 K. With the Fermi level less than 1.04 eV below the conduction-band bottom its energy is below zero, so it would form until it had pushed the Fermi level back."]}, "run_times": {"this_property": ["Our DFT code, r²SCAN single point, 4 runs: from 15 s (30 atoms, 32 k-points) to 1.9 min (120 atoms, 1 k-point, charged cell) on 4 vCPUs (Intel Xeon), summing to 5.6 min.", "Our DFT code, HSE06 single point with band energies (30 atoms, 36 k-points, bands at 2 k-points): 78 s on 16 vCPUs (AMD EPYC 9R45).", "Our DFT code, r²SCAN single point with band energies, 2 runs (30 atoms, 50 k-points): 11 s (bands at 4 k-points) and 1.9 min (bands at 14 k-points) on 4 vCPUs.", "Our DFT code, r²SCAN DFPT Γ-point phonons, permittivity and Born charges with their ground state (30 atoms, 50 k-points, further k-points of its own for the field's response): 5.3 min on 4 vCPUs (AMD EPYC 9R45).", "pydefect, finite-size charge corrections, 17 runs: 2 to 8 s each on 4 vCPUs (AMD EPYC), summing to 60 s.", "Its runs, timed or not, include those on the perfect crystal, and any on an element, but not those behind its hull of competing phases."]}}